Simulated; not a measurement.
{"formula": "Ca3Rh2Ag", "space_group": "P4/mmm", "property": "optical response and colour of a metal", "method": {"name": "r²SCAN", "program": "dft", "known_error": "In our tests on 21 metals, its reflectance near 633 nm missed the measured one by 4 percentage points in the median, but by 19 to 28 in copper, TiN and AuAl₂, and in an earlier test by 38 in VN."}, "notes": ["The spectrum is that of independent particles, without local fields or spin–orbit coupling. The free electrons' damping isn't calculated, but taken as 0.1 eV. The transitions between bands are smeared by 0.1 eV, and their lifetimes, which would smooth peaks and dips, are left out.", "A reflectance is a flat surface's at normal incidence, and the colour is that of its mirror reflection in daylight. They and ε are means over polarisations. The film is free-standing and has that mean ε, and the sunlight is AM1.5G. The sphere is far smaller than the wavelength, and a value for a range is a mean over photon energy.", "The lowest plasmon is taken as the first energy at which ε₁ rises through zero with an ε₂ under 2, or under 5 if that zero is sharp. The strongest peak of energy loss can lie far higher. Over 8 eV ε₁ often grazes zero, so the plasmon can be many eV wide, and another zero could have counted. Its energy hasn't been tested against measurement."], "values": {"unscreened_plasma_energy_of_free_electrons_eV": 4.81, "least_unscreened_plasma_energy_over_polarisations_eV": 4.07, "polarisation_of_plasmon_and_onset": "across c", "lowest_plasmon_eV": 10.54, "interband_onset_eV": null, "reflectance_percent": {"450 nm": 58, "550 nm": 63, "633 nm": 68, "650 nm": 69}, "permittivity_at_633_nm": {"ε1": -10, "ε2": 11}, "interband_ε2": {"0.5 eV": 50, "0.75 eV": 61, "1 eV": 38, "1.25 eV": 23, "1.5 eV": 19, "2 eV": 10, "3 eV": 4.3, "5 eV": 7.1}, "plasmonic_quality_−ε1/ε2_at_633_nm": 0.97, "colour_CIELAB": {"L*": 84, "a*": 1, "b*": 6, "C*": 6}, "sunlight_absorbed_by_an_opaque_piece_percent": 32, "daylight_through_a_10_nm_film_percent": 40, "width_of_hyperbolic_range_eV": 0.0, "absorption_of_a_small_sphere_in_water_um2_per_um3": {"400 to 700 nm": 37, "700 to 1350 nm": 4.7}, "mean_interband_ε2_from_800_to_2500_nm": 39}, "structure": {"cell": {"a": 3.393, "c": 11.098}, "sites": [["Ca", "1a", 0, 0, 0], ["Ca", "2g", 0, 0, 0.3089], ["Rh", "2h", 0.5, 0.5, 0.1602], ["Ag", "1d", 0.5, 0.5, 0.5]], "relaxed_in": "r²SCAN", "starting_structure": "a calculated one from the Alexandria database"}, "ground_state": {"method": "r²SCAN", "program": "dft", "energy_above_hull_meV_per_atom": 64, "magnetic_order": "none"}, "notes_on_the_results": {"notes": ["The free electrons' plasma energy is 4.81 eV (5.1 across c and 4.1 along c). The plasmon is given for light polarised across c, where the crystal conducts best. That polarisation's ε₁ first rises through zero at 3.69 eV, but with an ε₂ of 3.9 that is too damped to count as a plasmon. With such a loss a zero counts only if its width is under a fifth of its energy, and this one's width is 2.90 eV. The lowest zero that is sharp, or has little loss, is the plasmon at 10.54 eV.", "Up to 8 eV, the mean ε₂ of the transitions between bands has local peaks of 63 at 0.7 eV and 7.1 at 5.0 eV. For light polarised across c, the ε₂ of the transitions between bands is already over 1 at 0.3 eV, the lowest energy that is looked at, so no onset is given. A clear window, in which it stays under 1 just above the plasmon, is looked for only where the plasmon lies under 5 eV.", "At 633 nm, depending on the polarisation, it reflects 65% across c and 73% along c, a contrast of 8 points.", "Between 0.5 and 5 eV, a small sphere of it in water absorbs with its most prominent peak at 3.20 eV, where its cross-section for each volume is 77 μm² per μm³ and ε is −2.2 + 4.0i. The sphere's plasmon needs ε₁ near −3.5 and a small ε₂.", "From 5.06 eV to 5.58 eV, ε₁ is negative for one polarisation and positive for another, and that is the widest of several such stretches. But to count as hyperbolic it has to be larger in size than ε₂ in both, and no such range is 0.05 eV wide. Within that stretch it comes nearest at 5.20 eV, where ε is −1.0 + 6.1i across c and 1.2 + 6.1i along c."]}, "run_times": {"this_property": ["r²SCAN single point with independent-particle optics (6 atoms, 486 k-points, 105 bands, k·p interpolation between the k-points): 74 s on 4 vCPUs (Intel Xeon)."]}}